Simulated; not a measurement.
{"formula": "Hf2Cu3Au", "space_group": "P4mm", "property": "optical response and colour of a metal", "method": {"name": "r²SCAN", "program": "dft", "known_error": "In our tests on 21 metals, its reflectance near 633 nm missed the measured one by 4 percentage points in the median, but by 19 to 28 in copper, TiN and AuAl₂, and in an earlier test by 38 in VN."}, "notes": ["The spectrum is that of independent particles, without local fields or spin–orbit coupling. The free electrons' damping isn't calculated, but taken as 0.1 eV. The transitions between bands are smeared by 0.1 eV, and their lifetimes, which would smooth peaks and dips, are left out.", "A reflectance is a flat surface's at normal incidence, and the colour is that of its mirror reflection in daylight. They and ε are means over polarisations. The film is free-standing and has that mean ε, and the sunlight is AM1.5G. The sphere is far smaller than the wavelength, and a value for a range is a mean over photon energy.", "r²SCAN puts the filled d bands of Cu too high, so any transitions from them begin too low, in a true metal by some tenths of an eV. These are the figures of the magnetic order that is given, and can change much with that order. The plasma energy and colour can be far off if the moments are false.", "The lowest plasmon is taken as the first energy at which ε₁ rises through zero with an ε₂ under 2, or under 5 if that zero is sharp. The strongest peak of energy loss can lie far higher. Over 8 eV ε₁ often grazes zero, so the plasmon can be many eV wide, and another zero could have counted. Its energy hasn't been tested against measurement."], "caution": "The crystal's structure or ground state is in some doubt; see the notes after the results.", "values": {"unscreened_plasma_energy_of_free_electrons_eV": 3.3, "least_unscreened_plasma_energy_over_polarisations_eV": 2.58, "polarisation_of_plasmon_and_onset": "across c", "lowest_plasmon_eV": 11.87, "interband_onset_eV": null, "reflectance_percent": {"450 nm": 48, "550 nm": 52, "633 nm": 51, "650 nm": 50}, "permittivity_at_633_nm": {"ε1": 8.4, "ε2": 22}, "interband_ε2": {"0.5 eV": 25, "0.75 eV": 23, "1 eV": 27, "1.25 eV": 26, "1.5 eV": 21, "2 eV": 22, "3 eV": 13, "5 eV": 12}, "colour_CIELAB": {"L*": 77, "a*": -1, "b*": 3, "C*": 3}, "sunlight_absorbed_by_an_opaque_piece_percent": 48, "daylight_through_a_10_nm_film_percent": 21, "width_of_hyperbolic_range_eV": 0.0, "absorption_of_a_small_sphere_in_water_um2_per_um3": {"400 to 700 nm": 13, "700 to 1350 nm": 4.9}, "mean_interband_ε2_from_800_to_2500_nm": 24}, "structure": {"cell": {"a": 3.343, "c": 8.487}, "sites": [["Hf", "1a", 0, 0, 0], ["Hf", "1b", 0.5, 0.5, 0.4847], ["Cu", "1a", 0, 0, 0.3152], ["Cu", "1a", 0, 0, 0.6529], ["Cu", "1b", 0.5, 0.5, 0.1719], ["Au", "1b", 0.5, 0.5, 0.8148]], "relaxed_in": "r²SCAN", "starting_structure": "a calculated one from the Open Quantum Materials Database"}, "ground_state": {"method": "r²SCAN", "program": "dft", "energy_above_hull_meV_per_atom": 74, "magnetic_order": "ferromagnetic", "kind_of_order_is_decided_in_this_method": false}, "notes_on_the_results": {"notes": ["The free electrons' plasma energy is 3.30 eV (3.6 across c and 2.6 along c). The plasmon is given for light polarised across c, where the crystal conducts best. That polarisation's ε₁ first rises through zero at 0.75 eV, but with an ε₂ of 25 that is too damped to count as a plasmon. The lowest zero that is sharp, or has little loss, is the plasmon at 11.87 eV.", "Up to 8 eV, the mean ε₂ of the transitions between bands has local peaks of 28 at 1.1 eV and 14 at 4.4 eV. For light polarised across c, the ε₂ of the transitions between bands is already over 1 at 0.3 eV, the lowest energy that is looked at, so no onset is given. A clear window, in which it stays under 1 just above the plasmon, is looked for only where the plasmon lies under 5 eV.", "At 633 nm, depending on the polarisation, it reflects 50% across c and 53% along c, a contrast of 3 points.", "The absorption of a small sphere of it in water has no strong, clear peak between 0.5 and 5 eV, but rises to 45 μm² per μm³ by 5 eV. The sphere's plasmon needs ε₁ near −3.5 and a small ε₂.", "From 2.65 eV to 3.49 eV, ε₁ is negative for one polarisation and positive for another, and that is the widest of several such stretches. But to count as hyperbolic it has to be larger in size than ε₂ in both, and no such range is 0.05 eV wide. Within that stretch it comes nearest at 3.17 eV, where ε is 5.2 + 12i across c and −4.7 + 10i along c.", "The remaining notes are on the crystal's structure and ground state.", "The magnetic order is undecided, since a rougher run with opposed spins, which are slight within the atomic spheres, ended near or below parallel spins and wasn't followed up. DFT often gives a metal weak moments that the real one lacks, so this one's may not be real."]}, "run_times": {"this_property": ["r²SCAN single point with independent-particle optics (6 atoms, 968 k-points, 484-point k-mesh for the optics, 106 bands, k·p interpolation between the k-points, spin-polarised): 2.1 min on 4 vCPUs (AMD EPYC)."]}}